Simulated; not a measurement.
{"formula": "Ca2ZrVO6", "space_group": "P2_1/c", "property": "Bader charges", "method": {"name": "r²SCAN+U (U = 1 eV on V), with Bader's analysis of the density", "program": "our DFT code", "known_error": "In our tests on over 100 crystals, our DFT code's and VASP's mean charges of an element differed by 0.01 e in the median, and by about 0.3 e at most, in perchlorates, where our DFT code's match a calculation with all the electrons."}, "notes": ["A Bader charge is not an oxidation state: in a salt it's usually smaller, and in an alloy it also counts how the atoms share the space.", "Our own script averages the atoms' charges, and gives any maximum of the density on a bond between two like atoms of a non-metal or metalloid to those atoms.", "The remaining notes are on the crystal's structure and ground state.", "r²SCAN+U can choose the wrong magnetic order, or give one to a crystal that really has none.", "A U can give moments to a compound with one d electron that really has none, as it does the metal SrVO₃, and VO₂, whose ions really pair."], "values": {"mean_charges_e": {"Ca": 1.6, "Zr": 2.61, "V": 2.25, "O": -1.34}, "mean_basin_volumes_Å3": {"Ca": 11.5, "Zr": 9.8, "V": 6.8, "O": 13.1}}, "structure": {"cell": {"a": 5.444, "b": 5.554, "c": 9.528, "beta": 124.72}, "sites": [["Ca", "4e", 0.2596, 0.0469, 0.7493], ["Zr", "2a", 0, 0, 0], ["V", "2d", 0.5, 0, 0.5], ["O", "4e", 0.1685, 0.0284, 0.2569], ["O", "4e", 0.2578, 0.6984, 0.0478], ["O", "4e", 0.3579, 0.2194, 0.0457]], "relaxed_in": "r²SCAN+U (U = 1 eV on V)", "starting_structure": "a calculated one from the Alexandria database"}, "ground_state": {"method": "r²SCAN+U", "program": "our DFT code", "energy_above_hull_meV_per_atom": 26, "magnetic_order": "ferromagnetic"}, "run_times": {"this_property": ["Our DFT code, r²SCAN+U single point with Bader charges (20 atoms, 192 k-points, spin-polarised): 46 s on 16 vCPUs (AMD EPYC)."]}}